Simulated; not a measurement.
{"formula": "YAuTe2", "space_group": "Ima2", "property": "orbital make-up of the electronic states", "method": {"name": "r²SCAN+rVV10, with Löwdin's projections of the states", "program": "our DFT code", "known_error": "In our tests on 61 crystals, our DFT code and VASP agreed within 0.05 eV on a centre and 1 point on a share nine times in ten, but another choice of orbitals often changes a share by 10 to 60% of itself, and typically moves a centre by 0.1 eV, or by 0.3 for an early metal's d and 0.7 for a metal's p."}, "notes": ["Our DFT code projects the states on free atoms' orbitals, made orthogonal by Löwdin's method, and our own script averages over energy, so counts and shares are approximate.", "A shell's centre is the mean energy of the middle 80% of its filled states, over all its element's atoms, and its marks are the means around their 10% and 90% points. Its count includes its share of the bonds, so a formally empty shell has one too.", "Energies are from the valence-band top, and states are counted down to −12 eV, or −17 for Y 4d, Te 5s and Te 5p. A shell may have gaps between its marks, so its centre is a mean and needn't be a level. Weight in a distant band can pull a mark far out, and the centre too.", "The shares of the highest filled and the lowest empty state are means over any states that are degenerate with them. Those within 0.3 eV can differ, since a flatter band nearby can outweigh that state.", "The rest of the states lies in shells that aren't named, such as most elements' outer s, or in no orbital, as between the atoms. Most metals' empty p shells aren't projected on, so their neighbours' counts and shares take in part of that weight.", "The d shell of Y is wide enough to take in part of the neighbours' states, so its weight in the filled states can be too high.", "These states are calculated without spin–orbit coupling, which would split Au 5d and Te 5p, and could mix or swap the make-up of the band edges.", "The remaining notes are on the crystal's structure and ground state.", "The ground state's two gaps alone don't show whether spin–orbit coupling has inverted the bands.", "Without spin–orbit coupling, a narrow gap in r²SCAN+rVV10 of a compound of Sb, Te, Hg or Tl can be too wide as well as too narrow.", "With spin–orbit coupling a gap in r²SCAN+rVV10 is usually too narrow, unless the bands are inverted, so it needn't be nearer the real one than the gap without."], "values": {"filled_shells": {"Y 4d": {"electrons_per_atom": 2.0, "centre_eV": null, "lower_mark_eV": null, "upper_mark_eV": -0.5}, "Au 5d": {"electrons_per_atom": 9.7, "centre_eV": -4.14, "lower_mark_eV": -5.2, "upper_mark_eV": -2.5}, "Te 5s": {"electrons_per_atom": 1.8, "centre_eV": -11.05, "lower_mark_eV": -11.9, "upper_mark_eV": -7.6}, "Te 5p": {"electrons_per_atom": 4.5, "centre_eV": -2.5, "lower_mark_eV": -5.2, "upper_mark_eV": -0.6}}, "shares_within_0.3_eV_of_the_valence_band_top_percent": {"Te 5p": 61, "Y 4d": 19, "Au 5d": 10, "Te 5s": 2, "the rest": 8}, "shares_within_0.3_eV_of_the_conduction_band_bottom_percent": {"Te 5p": 37, "Y 4d": 24, "Au 5d": 11, "Te 5s": 2, "the rest": 26}, "shares_of_the_highest_filled_state_percent": {"Te 5p": 51, "Y 4d": 24, "Au 5d": 12, "Te 5s": 1, "the rest": 11}, "shares_of_the_lowest_empty_state_percent": {"Te 5p": 32, "Y 4d": 29, "Au 5d": 9, "Te 5s": 2, "the rest": 28}}, "structure": {"cell": {"a": 8.139, "b": 4.108, "c": 13.119}, "sites": [["Y", "4b", 0.25, 0.0124, 0], ["Au", "4a", 0, 0, 0.1868], ["Te", "4a", 0, 0, 0.4119], ["Te", "4b", 0.25, 0.5642, 0.1835]], "relaxed_in": "r²SCAN+rVV10", "starting_structure": "a calculated one from the Alexandria database"}, "ground_state": {"method": "r²SCAN+rVV10", "program": "our DFT code", "energy_above_hull_meV_per_atom": 32, "magnetic_order": "none"}, "notes_on_the_results": {"notes": ["Part of Y 4d lies far down, among the s bands, which pull its lower mark down to −8.5 eV, and can pull its centre too, which comes out at −2.54 eV, so neither is given as a value."]}, "run_times": {"this_property": ["Our DFT code, r²SCAN+rVV10 single point with density of states (8 atoms, 8×8×8 k-mesh, 15×15×15 k-mesh for the density of states): 77 s on 16 vCPUs (AMD EPYC)."]}}